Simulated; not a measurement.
{"formula": "Rb2SrCeBr8", "space_group": "P2/m", "property": "spin–orbit splittings at the band edges", "method": {"name": "r²SCAN with spin–orbit coupling", "program": "dft", "known_error": "In our tests on 11 semiconductors with no atom heavier than tellurium, r²SCAN's split-off energies were typically 5% under the measured ones (in Carrier and Wei, arXiv:cond-mat/0403409), while its gaps are usually too narrow, and its spin splittings have had only one test against measurement (Sakano et al., arXiv:1205.3005)."}, "notes": ["The bands, and so the gap, were made self-consistent with spin–orbit coupling, with no atom moved.", "The crystal has an inversion, which with time reversal keeps every level twofold, so no band's spins are split.", "Coordinates of k are in the reciprocal axes of the conventional cell.", "The remaining notes are on the crystal's structure and ground state.", "r²SCAN leaves the 4f electron of trivalent Ce at the Fermi level, which can make an insulator a metal. A partly filled 4f shell has several states in r²SCAN, and a calculation can end in one that is up to 0.1 eV per atom above the lowest."], "caution": "The crystal's structure or ground state is in some doubt; see the notes after the results.", "values": {"r²SCAN_gap_without_the_coupling_eV": 0.77, "r²SCAN_gap_with_the_coupling_eV": 0.65, "valence_top_at": "zone-boundary point k = (0.5, 0, 0)", "conduction_bottom_at": "zone-boundary point k = (0, 0.5, 0.5)", "valence_spin_splitting_meV": 0, "valence_spin_splitting_coefficient_α_eV_Å": 0, "conduction_spin_splitting_meV": 0, "conduction_spin_splitting_coefficient_α_eV_Å": 0}, "structure": {"cell": {"a": 6.369, "b": 9.105, "c": 8.237, "beta": 88.43}, "sites": [["Rb", "2i", 0, 0.2492, 0], ["Sr", "1g", 0.5, 0, 0.5], ["Ce", "1h", 0.5, 0.5, 0.5], ["Br", "2m", 0.2583, 0, 0.2027], ["Br", "2n", 0.2932, 0.5, 0.2094], ["Br", "4o", 0.2427, 0.2741, 0.6233]], "relaxed_in": "r²SCAN+rVV10", "starting_structure": "a calculated one from the Alexandria database"}, "ground_state": {"method": "r²SCAN+rVV10", "program": "dft", "energy_above_hull_meV_per_atom": 104, "magnetic_order": "none"}, "notes_on_the_results": {"notes": ["Without the coupling, the conduction edge at the zone-boundary point k = (0.5, 0, 0) has three levels within 198 meV. With it, the second pair of levels there lies 179 meV higher than the first, and the third 241 meV higher. The closest fit to one threefold level has a split-off energy of 118 meV. That doesn't count as a value, since they may be unrelated f levels of Ce.", "Without the coupling, the valence edge isn't a threefold level that lies clear of the other bands, so it gets no split-off energy.", "The remaining notes are on the crystal's structure and ground state.", "Started from a learned potential's guess instead, DFT relaxes the crystal into another form, with space group P2/m and 38.41 Å³ per atom, which is 3 meV per atom lower.", "At its size, the gap in r²SCAN+rVV10 is typically 20 to 40% too narrow, by our tests, and can be under half the real one.", "Its Ce comes out tetravalent, with no moment, which is doubtful in a compound without N, O, F or Cl: in our tests Ce was trivalent in all 30 such compounds that had a gap and a measured structure, though most of their formulas ask for that. So the real crystal, if it exists, may have moments on Ce, and then a narrower gap or none, whatever the method's usual error."]}, "run_times": {"this_property": ["r²SCAN single point, 2 runs (12 atoms): 13 s (24 k-points) and 27 s (80 k-points) on 4 vCPUs (Intel Xeon).", "r²SCAN single point with band energies (12 atoms, 54 k-points, bands at 102 k-points): 27 s on 16 vCPUs (Intel Xeon).", "r²SCAN single point with band energies (12 atoms, 54 k-points, bands at 16 k-points): 25 s on 4 vCPUs (Intel Xeon).", "r²SCAN+SOC single point with band energies (12 atoms, 36 k-points, with a search for the band edges over many further k-points): 20 s on 16 vCPUs (Intel Xeon).", "Together these used 17 vCPU-minutes."]}}